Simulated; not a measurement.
{"formula": "HfPd3", "space_group": "P6_3/mmc", "property": "relaxed structure and ground state", "method": {"name": "r²SCAN", "program": "VASP 6.6.1", "in_general": "The crystal is relaxed with density functional theory in VASP, a plane-wave PAW code, using r²SCAN, a meta-GGA functional, with spin. DFT starts from a learned potential's guess (PET-MAD or PET-OMat) where that lies near the starting structure, and from the starting structure too where the guess goes far. A few collinear magnetic orders are tried wherever a moment survives, and the relaxation keeps the starting symmetry unless such an order lowers it. All this is at 0 K, for perfectly ordered crystals, without zero-point energy, spin–orbit coupling, a Hubbard U or long-range dispersion forces. VASP gives the energies, forces and stresses, and our own optimiser moves the atoms and the cell, with the stress corrected for the finite cutoff.", "caveats": ["In tests, the formation energies of hafnium's oxides and nitrides differed by up to 0.07 eV per atom between programs that used the same functional."]}, "values": {"volume_Å3_per_atom": 15.73, "density_g_per_cm3": 13.13, "formation_energy_eV_per_atom": -0.892, "cohesive_energy_eV_per_atom": 5.57, "band_gap_eV": 0.0, "magnetic_order": "none"}, "structure": {"cell": {"a": 5.615, "c": 9.22}, "sites": [["Hf", "2a", 0, 0, 0], ["Hf", "2c", "1/3", "2/3", 0.25], ["Pd", "6g", 0.5, 0, 0], ["Pd", "6h", 0.8311, 0.6622, 0.25]], "relaxed_in": "r²SCAN", "starting_structure": "a measured one from the Crystallography Open Database", "before_relaxation": {"space_group": "P6_3/mmc", "cell": {"a": 5.595, "c": 9.192}, "sites": [["Hf", "2a", 0, 0, 0], ["Hf", "2c", "1/3", "2/3", 0.25], ["Pd", "6g", 0.5, 0, 0], ["Pd", "6h", 0.833, 0.666, 0.25]]}}, "measured": ["Measured at an unlisted temperature: a = 5.595 Å and c = 9.192 Å (Transactions of the Metallurgical Society of AIME 215, 976, 1959; COD 1523506). The relaxed volume is 1.0% larger. In the measured cell, the relaxed fractional coordinates put every atom within 0.02 Å of its measured place."], "notes_on_the_results": {"notes": ["Relaxed HfPd₃: space group P6_3/mmc, 16 atoms in the primitive cell, 15.73 Å³ per atom, 13.13 g/cm³", "Neighbours: Hf1 has 12 Pd (6 at 2.81 and 6 at 2.83 Å) [cuboctahedron]. Hf2 has 12 Pd (6 at 2.81 and 6 at 2.82 Å) [anticuboctahedron]. Pd1 has 8 Pd at 2.81 Å and 4 Hf (2 at 2.81 and 2 at 2.82 Å) [cuboctahedron]. Pd2 has 8 Pd (2 at 2.77, 4 at 2.81 and 2 at 2.85 Å) and 4 Hf (2 at 2.81 and 2 at 2.83 Å) [anticuboctahedron]. The shortest Hf–Hf distance is 3.98 Å.", "Formation energy: −0.892 eV per atom, from hcp Hf (space group P6_3/mmc) and fcc Pd (space group Fm-3m, ferromagnetic in r²SCAN, unlike the real metal; the moments lower it by about 10 meV per atom).", "Cohesive energy: 5.57 eV per atom, from free atoms. The elements' own are Hf 6.43, Pd 4.09. These all leave out spin–orbit coupling, which usually lowers a free atom's energy more than a bound one's, and so would probably lower the crystal's cohesive energy.", "Magnetism: no moments. No lower state came from starting with parallel spins.", "Band gap (r²SCAN): none, so it is a metal. Its electrons could fill whole bands, but these overlap the next by at least 1.06 eV. The density of states at the Fermi level, averaged over about 0.1 eV, is 0.15 per eV per atom."]}, "run_times": {"this_calculation": ["VASP, r²SCAN single point, 3 runs (16 atoms, light settings): from 9.7 min (144 k-points) to 21 min (144 k-points, spin-polarised) on 4 vCPUs (AMD EPYC), summing to 40 min.", "VASP, r²SCAN single point (16 atoms, 245 k-points): 4.8 min on 16 vCPUs (AMD EPYC).", "The learned potential PET-OMat, finite-difference Hessian to precondition DFT's relaxation, 2 runs (16 atoms): 8 to 14 s each on 4 vCPUs (AMD EPYC).", "VASP, r²SCAN relaxation, 2 runs (16 atoms, 2 steps): 6.3 min (108 k-points) and 9.7 min (245 k-points) on 16 vCPUs (AMD EPYC).", "VASP, r²SCAN single point with band energies (16 atoms, 245 k-points, bands at 64 k-points): 12 min on 16 vCPUs (AMD EPYC).", "Together these used 11 vCPU-hours."]}}